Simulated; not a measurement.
{"formula": "NaAgSnBr6", "space_group": "P312", "property": "band gap", "method": {"name": "HSE06, without phonons or spin–orbit coupling, but for the values that name the coupling", "program": "dft", "known_error": "In our tests on 80 compounds of Cu or Ag, HSE06 missed the measured gap by 0.35 eV on average, and was usually too narrow."}, "notes": ["HSE06's band edges were sought on its k-mesh, at points where the ground state's bands lie at or near their edges, and where its own levels pointed to a narrower gap. So a place that symmetry doesn't fix is usually taken from those bands, and is only rough.", "The change that spin–orbit coupling makes to the gap is from HSE06 made self-consistent with it.", "Coordinates of k are in the reciprocal axes of the conventional cell."], "values": {"band_gap_eV": 1.78, "gap_type": "indirect", "valence_top_at": "near k = (0, 0, 0.46)", "conduction_bottom_at": "Γ", "least_direct_gap_eV": 2.06, "least_direct_gap_at": "Γ", "band_gap_with_spin_orbit_eV": 1.75, "least_direct_gap_with_spin_orbit_eV": 2.0}, "structure": {"cell": {"a": 6.965, "c": 6.384}, "sites": [["Na", "1a", 0, 0, 0], ["Ag", "1d", "1/3", "2/3", 0.5], ["Sn", "1f", "2/3", "1/3", 0.5], ["Br", "6l", 0.3632, 0.0216, 0.7389]], "relaxed_in": "r²SCAN+rVV10", "starting_structure": "a calculated one from the Alexandria database"}, "ground_state": {"method": "r²SCAN+rVV10", "program": "dft", "energy_above_hull_meV_per_atom": 37, "band_gap_eV": 0.95, "band_gap_with_spin_orbit_eV": 0.94, "magnetic_order": "none"}, "run_times": {"this_property": ["HSE06 single point with band energies, 2 runs (9 atoms): 13 s (3×3×3 k-mesh, bands at 1 k-point) and 62 s (80 k-points, bands at 7 k-points) on 16 vCPUs (Intel Xeon).", "HSE06+SOC single point with band energies (9 atoms, 3×3×3 k-mesh, bands at 1 k-point): 48 s on 16 vCPUs (AMD EPYC).", "Together these used 33 vCPU-minutes."]}}